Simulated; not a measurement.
{"formula": "Y6MnAl2", "space_group": "P-62m", "property": "magnetocrystalline anisotropy and orbital moments", "method": {"name": "r²SCAN with spin–orbit coupling, in the projected form, by second variation, summed by tetrahedra", "program": "dft", "known_error": "On 20 ferromagnetic metals in our tests, given their measured structures and orders, it had the measured easy direction for 16 and the anisotropy constant within a factor of two for 10, but another order can reverse its sign. r²SCAN has no unique form for spins that can tilt. On 60 random magnets with small cells, in the DFT code but with smearing, older PAW data and coarser k-meshes, the spin–orbit part in its multicollinear form, which we trust less, differed from the projected form's by a median of 21%, and had the other sign for 6. In the projected form, second variation came within 10% of self-consistent runs for 56 of the 58 of those that had both."}, "notes": ["The anisotropy is for 0 K, and includes the dipolar energy. We haven't tested the orbital moments against measurements.", "An element's sites are numbered as they come in the structure.", "The remaining notes are on the crystal's structure and ground state.", "r²SCAN can give a metal moments that are too large, or that the real one lacks, and can choose the wrong order."], "values": {"anisotropy_constant_MJ_per_m3": 0.011, "anisotropy_energy_meV_per_magnetic_atom": 0.017, "easy_axis": "c", "direction_is_clear_of_the_k_point_error": true, "orbital_moments_μB": {"spins along c": {"Y1": -0.009, "Y2": -0.008, "Mn": 0.002}, "spins along a": {"Y1": -0.007, "Y2": -0.006, "Mn": 0.004}}}, "structure": {"cell": {"a": 8.586, "c": 3.896}, "sites": [["Y", "3f", 0.4009, 0, 0], ["Y", "3g", 0.7421, 0, 0.5], ["Mn", "1a", 0, 0, 0], ["Al", "2d", "1/3", "2/3", 0.5]], "relaxed_in": "r²SCAN", "starting_structure": "a calculated one from the Alexandria database"}, "ground_state": {"method": "r²SCAN", "program": "dft", "energy_above_hull_meV_per_atom": 38, "magnetic_order": "ferrimagnetic"}, "notes_on_the_results": {"notes": ["Spin–orbit coupling is added to the collinear state by second variation. In r²SCAN the spin moments within atomic spheres are Y1 −0.30, Y2 −0.23, Mn 4.00, Al 0.07 μB. The magnetic atoms are taken to be those of Mn.", "The easy axis is c. Spins at right angles to it, along a, cost 0.0168 meV per magnetic atom more, so K = 0.0108 MJ/m³, to within about 0.0041 from the k-points and how they are summed.", "In meV per magnetic atom, the energy along a less that along c is made of −0.023 from spin–orbit coupling in second variation with smearing, −0.006 from removing the smearing and +0.045 from the dipolar fields between the atoms (without a sample's shape). Half the change in each element's spin–orbit energy is Y −0.004, Mn −0.020, Al +0.001. That splits what two elements cause together equally between them, and would add up to the first part if second order were exact.", "Orbital moments are means over a site's atoms, projected on orthogonalised (Löwdin) atomic orbitals, in second variation, and positive where parallel to the atom's spin.", "The dipolar part is summed over the spin density of the run without spin–orbit coupling. It leaves out each atom's field on itself, taking an atom to be all the points that lie nearest to it. With touching spheres as the atoms, it would be +0.038 meV per magnetic atom, in place of +0.045.", "In its projected form, r²SCAN sees the spin density only along the direction that is being tested, so a tilt of the spins away from that direction has no exchange field.", "The finest k-mesh has 2,000 points. The directions' energies are summed on it by tetrahedra, which have no smearing but converge more slowly with the k-mesh. The density, the spin and orbital moments and the elements' shares have a Gaussian smearing of 0.1 eV. The PAW data and the cutoff, of 528 eV, are the defaults of the DFT code."]}, "run_times": {"this_property": ["r²SCAN single point (9 atoms, 250 k-points, spin-polarised): 68 s on 4 vCPUs (Intel Xeon).", "NumPy and SciPy, dipolar sum over the spin density: 11 s on 4 vCPUs (Intel Xeon).", "r²SCAN single point with force-theorem magnetic anisotropy, continued from the converged state (9 atoms, 250 k-points, 2,000-point k-mesh for the non-self-consistent bands, spin-polarised): 7.3 min on 4 vCPUs (Intel Xeon).", "Together these used 34 vCPU-minutes."]}}